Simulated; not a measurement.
{"material": "amorphous SiO₂/largely crystalline HfO₂ with an oxide layer of 50% Ge and 50% La", "family": "dipole layers between amorphous silica and largely crystalline hafnia", "design": {"dopant": "Ge", "codopant": "La", "share": 50}, "added_cations_1e14_per_cm2": {"Ge": 3.63, "La": 3.63}, "method": "Learned potentials made this structure. NEP89 quenched the two films, and PET-MAD relaxed them, and then, with every mass set to 25 u, melted the middle of the stack at 5000 K, held it at 3200 K for 4.5 ps, cooled it to 1400 K in 9 ps and then to 100 K, and relaxed it. r²SCAN at 500 eV (PAW, Γ point, dipole correction) then relaxed it for up to 12 steps, towards 0.12 eV/Å. Atoms tagged 0 stayed where the potentials put them, and those tagged 2 moved as one body. The undoped stacks' and crystalline oxides' values were calculated beforehand in the DFT code, with the same PAW files. A threshold shift is the vacuum step of a blank, which is the same stack with a layer of HfO₂, less this stack's.", "check_against_measurements": "This method missed its check: for six elements, differences between mean shifts were 0.32 V off, where 0.25 was allowed and predicting no change gives 0.44. That supports a large change's direction, and not its size. The other quantities are unchecked. No measured shift was compared for Ge.", "limits": "There is no silicon channel, gate metal or fixed charge, and the layer was put at the interface by hand. The potentials have no explicit long-range electrostatics. PET-MAD's energies favour large dipoles more than r²SCAN's do, so it probably exaggerates differences between layers. The slab's free faces can set its gap. The melt's height is fixed by an assumed volume for each oxide, which the added thickness mostly repeats.", "note": "This is one small glass. Its step scatters from glass to glass by 0.6 to 1.2 V, depending on the layer, so only the mean of many is a prediction. A state's shares are as the DFT code divides it among the atoms, and another division would give other shares.", "zero_of_the_shifts": "The blank only adds HfO₂ to HfO₂, which should shift nothing, yet its vacuum step lies 0.26 ± 0.05 V from that of the stack with no layer, for an unknown cause. So the zero of these shifts is unsure by about that much, and those from the blank were mostly more negative than the measured ones.", "threshold_shift_of_all_cells_V": {"mean": -0.325, "standard_error": 0.071, "cells": 128, "mean_from_the_stack_with_no_layer": -0.06}, "r2SCAN": {"vacuum_step_hafnia_less_silica_eV": -1.385, "slab_gap_eV": 3.96, "highest_filled_state_shares": {"O": 0.95, "Si": 0.01, "Hf": 0.01, "La": 0.02, "Ge": 0.02}, "lowest_empty_state_shares": {"O": 0.53, "Si": 0.01, "Hf": 0.19, "La": 0.04, "Ge": 0.22}, "threshold_shift_V": 0.838, "largest_force_left_eV_per_angstrom": 0.07, "dopants": {"Ge": {"effective_coordination_number": 4.43, "oxygen_bond_angstrom": 1.818, "share_of_its_oxygens_on_Si": 0.12, "share_of_its_oxygens_on_Hf": 0.75}, "La": {"effective_coordination_number": 4.68, "oxygen_bond_angstrom": 2.378, "share_of_its_oxygens_on_Si": 0.59, "share_of_its_oxygens_on_Hf": 0.29}}, "Si_O_Si_bridges": 43, "oxygens_on_one_Si": 10, "O_O_bonds": 0}, "structure_from_the_learned_potentials": {"cell_angstrom": [10.5, 10.5, 29.0], "elements": "O O Si Si O O O O O Si O O O Si Si Si O O Si O Si O O Si O Si O Si O O O O O O O Si Si O Si O Si Si Si O O O Si Si O Si O O O O Si O O Si O O O O O O Si O O O O O Si O Hf O O O O Hf Hf Hf O O O O O Hf O Hf O Hf O O O O Hf Hf O O Hf O O O Hf Hf Hf O O O O Hf O O Hf O O Hf Hf O O O O O O O O Hf O Hf O O O O Hf O O O Hf Hf O Hf O O Hf O La O O O O Ge O O O O O La O La Ge La O O O Ge Ge O", "tags": "0101110001010011111010110011101101100000001000010100000110111011010100112212122211112121211122221212111212221122211211221221111211121221222112121111111111111111111111", "positions_angstrom": [[4.548, 9.423, 6.107], [9.858, 3.462, 9.183], [1.286, 8.733, 8.716], [0.655, 2.554, 9.577], [2.675, 3.403, 12.471], [3.641, 0.735, 10.522], [8.358, 1.677, 8.277], [8.595, 7.397, 7.571], [8.01, 4.345, 7.382], [4.601, 6.292, 10.102], [7.079, 8.586, 5.618], [0.476, 1.53, 10.856], [4.397, 6.359, 8.494], [4.321, 5.8, 6.998], [5.729, 8.217, 12.022], [1.472, 10.336, 14.151], [8.951, 8.659, 9.805], [8.011, 5.192, 12.152], [9.334, 5.866, 11.504], [0.946, 1.65, 8.259], [9.378, 7.321, 8.98], [2.76, 8.645, 8.029], [5.961, 1.348, 9.522], [3.013, 3.96, 10.995], [8.089, 6.135, 5.391], [7.242, 4.876, 6.038], [9.694, 10.024, 11.88], [4.379, 1.806, 9.59], [4.011, 5.67, 17.702], [6.336, 0.711, 5.135], [4.865, 7.793, 10.681], [4.963, 9.332, 12.86], [6.229, 2.314, 7.175], [5.974, 6.775, 12.802], [6.814, 4.509, 15.293], [0.662, 1.818, 6.648], [0.393, 9.435, 6.041], [3.767, 2.085, 8.109], [6.037, 2.273, 5.577], [2.039, 2.406, 6.073], [8.977, 3.139, 7.846], [6.831, 1.205, 8.175], [0.673, 10.467, 11.273], [0.237, 0.528, 5.742], [6.647, 10.227, 7.554], [4.456, 2.57, 5.436], [3.451, 2.866, 6.692], [8.769, 8.736, 11.416], [1.895, 8.942, 5.6], [6.725, 3.346, 14.16], [9.952, 2.892, 6.564], [6.951, 3.549, 5.066], [3.434, 4.455, 6.974], [9.718, 8.455, 5.448], [8.378, 7.651, 5.983], [4.358, 3.188, 10.454], [1.84, 3.568, 9.932], [3.227, 8.516, 6.455], [9.42, 7.412, 12.106], [0.091, 5.024, 11.968], [1.76, 10.249, 12.499], [3.613, 6.975, 6.127], [3.447, 1.427, 17.004], [5.914, 5.43, 10.564], [6.135, 9.835, 6.057], [9.011, 6.048, 9.904], [0.512, 7.299, 8.893], [7.189, 8.876, 11.662], [0.296, 9.447, 7.654], [5.799, 5.492, 6.431], [6.418, 5.35, 12.107], [1.245, 9.539, 10.102], [1.369, 0.212, 22.405], [5.203, 8.966, 21.926], [6.512, 5.686, 18.246], [0.0, 0.216, 23.878], [1.344, 7.24, 20.266], [9.206, 1.961, 23.505], [1.368, 7.212, 22.404], [9.206, 8.96, 23.508], [3.924, 3.621, 19.461], [9.206, 6.926, 19.999], [3.916, 7.296, 19.66], [5.191, 7.575, 15.805], [5.249, 7.215, 23.884], [7.752, 7.391, 18.785], [8.06, 0.211, 23.933], [5.062, 5.467, 19.709], [2.48, 1.962, 22.121], [0.175, 5.545, 19.627], [6.305, 3.748, 20.287], [8.82, 9.262, 19.005], [0.001, 7.214, 23.878], [8.06, 3.712, 23.932], [3.953, 8.96, 23.509], [6.617, 7.212, 22.41], [4.644, 3.57, 16.564], [10.453, 5.468, 21.92], [6.883, 8.9, 15.931], [7.728, 1.962, 22.121], [2.951, 10.031, 14.77], [7.954, 7.36, 16.758], [5.618, 5.561, 16.468], [1.368, 3.712, 22.404], [4.985, 9.015, 19.713], [8.06, 7.211, 23.934], [5.249, 0.214, 23.882], [7.729, 5.463, 22.121], [1.468, 3.736, 16.217], [5.205, 2.118, 19.855], [7.731, 8.961, 22.122], [5.249, 3.714, 23.884], [3.952, 5.461, 23.51], [0.9, 3.757, 20.355], [3.832, 0.374, 19.688], [3.953, 1.96, 23.511], [7.653, 0.357, 18.523], [6.341, 7.255, 20.279], [10.454, 8.966, 21.921], [5.202, 5.466, 21.926], [8.058, 2.644, 13.645], [0.0, 3.713, 23.876], [2.808, 3.713, 23.932], [0.318, 9.403, 14.697], [1.475, 9.492, 18.278], [0.183, 1.976, 19.828], [5.225, 10.239, 15.839], [6.618, 0.211, 22.41], [6.386, 0.278, 20.235], [8.917, 1.693, 19.108], [2.507, 7.697, 16.144], [2.808, 0.211, 23.932], [2.409, 7.244, 18.126], [10.453, 1.967, 21.919], [2.482, 8.962, 22.118], [0.836, 0.162, 20.363], [9.205, 5.462, 23.506], [6.617, 3.712, 22.41], [5.202, 1.967, 21.926], [2.86, 3.675, 17.631], [3.804, 9.208, 17.793], [2.807, 7.212, 23.931], [0.121, 8.796, 19.719], [2.48, 5.462, 22.119], [10.099, 7.465, 15.662], [0.297, 7.321, 17.982], [6.4, 8.961, 18.277], [8.097, 8.953, 14.484], [3.33, 5.558, 10.824], [5.108, 1.666, 16.363], [0.965, 1.363, 14.249], [9.742, 4.472, 18.178], [9.507, 2.487, 16.048], [7.868, 0.059, 16.587], [1.717, 1.896, 18.504], [9.008, 0.75, 14.611], [10.056, 5.2, 15.283], [0.646, 3.643, 13.642], [3.845, 8.911, 15.956], [4.107, 0.87, 12.688], [5.749, 2.045, 14.714], [5.856, 4.055, 12.936], [6.006, 1.634, 17.941], [2.675, 0.32, 18.304], [10.19, 3.967, 16.56], [1.821, 5.299, 18.449]]}, "structure_after_r2SCAN": {"cell_angstrom": [10.5, 10.5, 29.0], "elements": "O O Si Si O O O O O Si O O O Si Si Si O O Si O Si O O Si O Si O Si O O O O O O O Si Si O Si O Si Si Si O O O Si Si O Si O O O O Si O O Si O O O O O O Si O O O O O Si O Hf O O O O Hf Hf Hf O O O O O Hf O Hf O Hf O O O O Hf Hf O O Hf O O O Hf Hf Hf O O O O Hf O O Hf O O Hf Hf O O O O O O O O Hf O Hf O O O O Hf O O O Hf Hf O Hf O O Hf O La O O O O Ge O O O O O La O La Ge La O O O Ge Ge O", "tags": "0101110001010011111010110011101101100000001000010100000110111011010100112212122211112121211122221212111212221122211211221221111211121221222112121111111111111111111111", "positions_angstrom": [[4.548, 9.423, 6.107], [9.863, 3.511, 9.156], [1.286, 8.733, 8.716], [0.66, 2.609, 9.537], [2.679, 3.47, 12.414], [3.602, 0.84, 10.54], [8.358, 1.677, 8.277], [8.595, 7.397, 7.571], [8.01, 4.345, 7.382], [4.55, 6.41, 10.098], [7.079, 8.586, 5.618], [0.413, 1.598, 10.789], [4.397, 6.359, 8.494], [4.321, 5.8, 6.998], [5.632, 8.386, 12.002], [1.085, 10.606, 14.068], [8.908, 8.679, 9.749], [7.912, 5.216, 12.184], [9.206, 5.971, 11.557], [0.946, 1.65, 8.259], [9.372, 7.327, 8.979], [2.76, 8.645, 8.029], [5.955, 1.359, 9.517], [3.034, 4.019, 10.934], [8.089, 6.135, 5.391], [7.242, 4.876, 6.038], [9.538, 10.134, 11.745], [4.39, 1.854, 9.589], [3.434, 6.072, 17.669], [6.336, 0.711, 5.135], [4.7, 7.92, 10.715], [4.921, 9.444, 12.969], [6.229, 2.314, 7.175], [5.997, 6.984, 12.786], [6.241, 4.728, 15.333], [0.662, 1.818, 6.648], [0.393, 9.435, 6.041], [3.767, 2.085, 8.109], [6.037, 2.273, 5.577], [2.039, 2.406, 6.073], [8.977, 3.139, 7.846], [6.831, 1.205, 8.175], [0.533, 10.537, 11.183], [0.237, 0.528, 5.742], [6.647, 10.227, 7.554], [4.456, 2.57, 5.436], [3.451, 2.866, 6.692], [8.612, 8.849, 11.328], [1.895, 8.942, 5.6], [6.101, 3.581, 14.186], [9.952, 2.892, 6.564], [6.951, 3.549, 5.066], [3.434, 4.455, 6.974], [9.718, 8.455, 5.448], [8.378, 7.651, 5.983], [4.385, 3.284, 10.378], [1.842, 3.624, 9.897], [3.227, 8.516, 6.455], [9.161, 7.535, 12.134], [0.022, 5.23, 12.036], [1.521, 10.376, 12.481], [3.613, 6.975, 6.127], [2.762, 1.806, 16.891], [5.916, 5.642, 10.54], [6.135, 9.835, 6.057], [8.97, 6.094, 9.942], [0.512, 7.299, 8.893], [7.032, 9.073, 11.492], [0.296, 9.447, 7.654], [5.799, 5.492, 6.431], [6.341, 5.537, 12.098], [1.2, 9.565, 10.092], [0.668, 0.66, 22.311], [4.503, 9.414, 21.832], [5.913, 6.075, 18.189], [-0.701, 0.664, 23.784], [0.67, 7.686, 20.179], [8.505, 2.41, 23.412], [0.667, 7.66, 22.31], [8.505, 9.409, 23.414], [3.281, 4.027, 19.428], [8.557, 7.354, 19.875], [3.26, 7.727, 19.606], [4.654, 7.923, 15.743], [4.548, 7.663, 23.79], [7.096, 7.82, 18.681], [7.36, 0.66, 23.84], [4.421, 5.912, 19.625], [1.78, 2.41, 22.028], [-0.481, 5.982, 19.496], [5.662, 4.187, 20.204], [8.17, 9.681, 18.916], [-0.7, 7.663, 23.785], [7.359, 4.161, 23.839], [3.252, 9.409, 23.415], [5.916, 7.66, 22.316], [3.999, 3.966, 16.531], [9.752, 5.916, 21.827], [6.346, 9.28, 15.757], [7.028, 2.411, 22.028], [2.54, 10.315, 14.726], [7.35, 7.757, 16.663], [5.037, 5.882, 16.428], [0.667, 4.16, 22.311], [4.338, 9.447, 19.606], [7.359, 7.66, 23.841], [4.548, 0.662, 23.789], [7.028, 5.911, 22.027], [0.932, 4.201, 16.141], [4.589, 2.549, 19.775], [7.03, 9.41, 22.028], [4.548, 4.162, 23.79], [3.252, 5.91, 23.416], [0.198, 4.195, 20.257], [3.185, 0.824, 19.58], [3.253, 2.409, 23.417], [7.007, 0.757, 18.405], [5.685, 7.689, 20.186], [9.753, 9.415, 21.828], [4.502, 5.915, 21.833], [7.308, 2.663, 13.732], [-0.701, 4.162, 23.783], [2.107, 4.161, 23.839], [-0.09, 9.724, 14.644], [0.836, 9.944, 18.168], [-0.505, 2.415, 19.73], [4.689, 10.629, 15.828], [5.917, 0.659, 22.317], [5.731, 0.707, 20.142], [8.228, 2.116, 19.03], [1.975, 8.019, 16.08], [2.108, 0.66, 23.839], [1.785, 7.676, 18.054], [9.752, 2.415, 21.826], [1.781, 9.411, 22.024], [0.17, 0.61, 20.259], [8.504, 5.91, 23.413], [5.916, 4.161, 22.316], [4.501, 2.416, 21.832], [2.246, 4.116, 17.624], [3.187, 9.58, 17.744], [2.107, 7.66, 23.838], [-0.528, 9.241, 19.604], [1.78, 5.911, 22.026], [9.478, 7.78, 15.484], [-0.307, 7.749, 17.878], [5.764, 9.381, 18.179], [7.698, 9.276, 14.421], [3.308, 5.626, 10.819], [4.434, 2.007, 16.309], [0.604, 1.649, 14.095], [9.143, 4.935, 17.998], [9.086, 2.788, 16.056], [7.316, 0.415, 16.482], [1.07, 2.357, 18.439], [8.657, 1.083, 14.609], [9.504, 5.518, 15.072], [0.787, 3.973, 13.691], [3.328, 9.222, 15.948], [3.892, 0.938, 12.732], [4.913, 2.453, 14.64], [5.514, 4.384, 12.882], [5.367, 2.036, 17.847], [2.004, 0.785, 18.227], [9.608, 4.368, 16.402], [1.221, 5.735, 18.401]]}, "run_times": ["melt and quench of 2 cells with the learned potential PET-MAD, 64 runs (166 atoms): 2,904 to 7,029 s each on 4 vCPUs (AMD EPYC, Intel Xeon).", "r²SCAN relaxation, 128 runs (166 atoms): 100 to 1,535 s each on 16 vCPUs (AMD EPYC, Intel Xeon).", "HSE06 single point, 4 runs (166 atoms): 404 to 807 s each on 16 vCPUs (AMD EPYC, Intel Xeon)."]}